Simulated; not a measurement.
{"series": "Wet etching of Si(SiH₃)(OH)₂–SiH₃, with 6 further water molecules", "what_changes": "the etchant", "about": "These values are gathered from the members' own records, and the series may have further members that aren't given here. A pair of members is compared in the methods that have both. The methods disagree on it if two put it in opposite orders, each by more than any stated margin, and it's otherwise too close to tell if one is within that margin. Signs are counted likewise. A percentage is null where the mean size is within the margin. Agreement between methods doesn't show that they're right.", "quantities": [{"quantity": "the free-energy barrier at 25 °C, in kJ/mol, as the largest rise from the separate reactants, their complex or an intermediate", "methods_and_checks": ["Each cluster is a free molecule, whose name gives the bond that breaks after a dash, or as atoms 1 and 2 of its SMILES, and one step's rate isn't a film's etch rate. The functionals' values are def2-TZVPD single points by PySCF 2.15.1, in SMD water unless another continuum is named, on B3LYP-D4's structures, which a learned potential proposed, and with B3LYP-D4's vibrations. Any CCSD(T) is Psi4 1.11's DLPNO, with MP2's correction to the basis limit and ωB97M-V's solvation. The separate reactants are the cluster alone, and the etchant with its waters, each at 1 mol/L but for water, which is pure. Every method's barrier is along the path whose top is the lowest found by ωB97M-V, though it may start from a minimum beside that path, and every method's highest free energy is on that same path, which needn't be the lowest by the other methods. These calculations missed their check against measurements. ωB97M-V's barriers are 13 kJ/mol (17%) off on average for molecules in water, and order 49 of 53 clearly different pairs rightly, but its differences are about as far off as the measured ones are large. Against films' etch rates it's 27 kJ/mol (30%) off for Si, Ge and their compounds, and 44 (54%) too low for metals' oxides. It orders only 24 of 35 clear pairs of films rightly, and wrongly makes nitride faster than silica in dilute HF, and Ge slower than Si in H₂O₂.", {"for": ["OH⁻"], "about": "Water's own path also runs in such a bath, so a barrier above water's doesn't mean that this etchant slows the step."}, {"for": ["H₂O₂, as an oxidant", "HO₂⁻, as an oxidant"], "about": "In our oxidations by peroxides, ωB97M-V is on average 14 kJ/mol (about 12% of the barrier) above CCSD(T) at 100 highest saddles whose O–O is over 1.7 Å, by up to 49, but on average level with it at 292 shorter ones. So a barrier with a long O–O is probably too high, and its choice between two mechanisms with unlike O–O lengths is unreliable."}, {"for": ["H₂O₂, as an oxidant", "HO₂⁻, as an oxidant"], "about": "The products' complex is the lowest oxidised form that was found, which may lie further steps beyond the last saddle."}], "members": [{"member": "water", "note": "Associative.", "ωB97M-V": 83.0, "PBE0-D3(BJ)": 75.6, "r²SCAN-D4": 71.9, "LC-ωPBE-D3(BJ)": 92.6, "ωB97M-V in C-PCM": 86.6}, {"member": "OH⁻", "note": "Associative.", "ωB97M-V": 53.3, "PBE0-D3(BJ)": 59.7, "r²SCAN-D4": 56.7, "LC-ωPBE-D3(BJ)": 52.5, "ωB97M-V in C-PCM": 52.9}, {"member": "HF", "note": "Associative. Its record lists a doubt.", "ωB97M-V": 62.9, "PBE0-D3(BJ)": 69.2, "r²SCAN-D4": 62.9, "LC-ωPBE-D3(BJ)": 88.5, "ωB97M-V in C-PCM": 71.1}, {"member": "F⁻", "note": "Associative.", "ωB97M-V": 53.4, "PBE0-D3(BJ)": 52.8, "r²SCAN-D4": 50.6, "LC-ωPBE-D3(BJ)": 76.5, "ωB97M-V in C-PCM": 39.0}, {"member": "HF₂⁻", "note": "Associative.", "ωB97M-V": 57.1, "PBE0-D3(BJ)": 56.5, "r²SCAN-D4": 53.3, "LC-ωPBE-D3(BJ)": 73.2, "ωB97M-V in C-PCM": 55.4}, {"member": "H₂O₂, as an oxidant", "note": "Oxidation in several steps.", "ωB97M-V": 87.9, "PBE0-D3(BJ)": 74.3, "r²SCAN-D4": 54.5, "LC-ωPBE-D3(BJ)": 110.4, "ωB97M-V in C-PCM": 91.5}, {"member": "HO₂⁻, as an oxidant", "note": "Oxidation in several steps.", "ωB97M-V": 33.4, "PBE0-D3(BJ)": 43.5, "r²SCAN-D4": 36.4, "LC-ωPBE-D3(BJ)": 61.9, "ωB97M-V in C-PCM": 37.6}], "agreement": {"margin": 4.0, "all methods": {"on_each_member's_sign": {"agree": 7, "disagree": 0}, "on_each_pair's_order": {"agree": 11, "disagree": 4, "too_close_to_tell": 6}}, "PBE0-D3(BJ) against ωB97M-V": {"on_each_member's_sign": {"agree": 7, "disagree": 0}, "on_each_pair's_order": {"agree": 17, "disagree": 0, "too_close_to_tell": 4}, "mean_difference": 0.0857, "mean_absolute_difference_as_percent_of_the_mean_size": 10.4, "mean_absolute_difference_in_changes_between_members_as_percent_of_their_mean_size": 45.4}, "r²SCAN-D4 against ωB97M-V": {"on_each_member's_sign": {"agree": 7, "disagree": 0}, "on_each_pair's_order": {"agree": 13, "disagree": 2, "too_close_to_tell": 6}, "mean_difference": -6.39, "mean_absolute_difference_as_percent_of_the_mean_size": 13.3, "mean_absolute_difference_in_changes_between_members_as_percent_of_their_mean_size": 61.3}, "LC-ωPBE-D3(BJ) against ωB97M-V": {"on_each_member's_sign": {"agree": 7, "disagree": 0}, "on_each_pair's_order": {"agree": 17, "disagree": 1, "too_close_to_tell": 3}, "mean_difference": 17.8, "mean_absolute_difference_as_percent_of_the_mean_size": 29.3, "mean_absolute_difference_in_changes_between_members_as_percent_of_their_mean_size": 54.6}, "ωB97M-V in C-PCM against ωB97M-V": {"on_each_member's_sign": {"agree": 7, "disagree": 0}, "on_each_pair's_order": {"agree": 17, "disagree": 0, "too_close_to_tell": 4}, "mean_difference": 0.443, "mean_absolute_difference_as_percent_of_the_mean_size": 8.4, "mean_absolute_difference_in_changes_between_members_as_percent_of_their_mean_size": 36.0}}}, {"quantity": "the path's highest free energy above the separate reactants at 25 °C, in kJ/mol", "methods_and_checks": ["Each cluster is a free molecule, whose name gives the bond that breaks after a dash, or as atoms 1 and 2 of its SMILES, and one step's rate isn't a film's etch rate. The functionals' values are def2-TZVPD single points by PySCF 2.15.1, in SMD water unless another continuum is named, on B3LYP-D4's structures, which a learned potential proposed, and with B3LYP-D4's vibrations. Any CCSD(T) is Psi4 1.11's DLPNO, with MP2's correction to the basis limit and ωB97M-V's solvation. The separate reactants are the cluster alone, and the etchant with its waters, each at 1 mol/L but for water, which is pure. Every method's barrier is along the path whose top is the lowest found by ωB97M-V, though it may start from a minimum beside that path, and every method's highest free energy is on that same path, which needn't be the lowest by the other methods. These calculations missed their check against measurements. ωB97M-V's barriers are 13 kJ/mol (17%) off on average for molecules in water, and order 49 of 53 clearly different pairs rightly, but its differences are about as far off as the measured ones are large. Against films' etch rates it's 27 kJ/mol (30%) off for Si, Ge and their compounds, and 44 (54%) too low for metals' oxides. It orders only 24 of 35 clear pairs of films rightly, and wrongly makes nitride faster than silica in dilute HF, and Ge slower than Si in H₂O₂.", {"for": ["OH⁻"], "about": "Water's own path also runs in such a bath, so a barrier above water's doesn't mean that this etchant slows the step."}, {"for": ["H₂O₂, as an oxidant", "HO₂⁻, as an oxidant"], "about": "In our oxidations by peroxides, ωB97M-V is on average 14 kJ/mol (about 12% of the barrier) above CCSD(T) at 100 highest saddles whose O–O is over 1.7 Å, by up to 49, but on average level with it at 292 shorter ones. So a barrier with a long O–O is probably too high, and its choice between two mechanisms with unlike O–O lengths is unreliable."}, {"for": ["H₂O₂, as an oxidant", "HO₂⁻, as an oxidant"], "about": "The products' complex is the lowest oxidised form that was found, which may lie further steps beyond the last saddle."}], "members": [{"member": "water", "ωB97M-V": 83.0, "PBE0-D3(BJ)": 75.6, "r²SCAN-D4": 71.9, "LC-ωPBE-D3(BJ)": 92.6, "ωB97M-V in C-PCM": 86.6}, {"member": "OH⁻", "ωB97M-V": 35.6, "PBE0-D3(BJ)": 36.0, "r²SCAN-D4": 30.2, "LC-ωPBE-D3(BJ)": 40.5, "ωB97M-V in C-PCM": 28.1}, {"member": "HF", "ωB97M-V": 62.9, "PBE0-D3(BJ)": 69.2, "r²SCAN-D4": 62.9, "LC-ωPBE-D3(BJ)": 88.5, "ωB97M-V in C-PCM": 71.1}, {"member": "F⁻", "ωB97M-V": 53.4, "PBE0-D3(BJ)": 52.8, "r²SCAN-D4": 50.6, "LC-ωPBE-D3(BJ)": 76.5, "ωB97M-V in C-PCM": 39.0}, {"member": "HF₂⁻", "ωB97M-V": 57.1, "PBE0-D3(BJ)": 56.5, "r²SCAN-D4": 53.3, "LC-ωPBE-D3(BJ)": 73.2, "ωB97M-V in C-PCM": 55.4}, {"member": "H₂O₂, as an oxidant", "ωB97M-V": 87.9, "PBE0-D3(BJ)": 74.3, "r²SCAN-D4": 54.5, "LC-ωPBE-D3(BJ)": 110.4, "ωB97M-V in C-PCM": 91.5}, {"member": "HO₂⁻, as an oxidant", "ωB97M-V": 29.1, "PBE0-D3(BJ)": 29.0, "r²SCAN-D4": 22.8, "LC-ωPBE-D3(BJ)": 60.3, "ωB97M-V in C-PCM": 19.8}], "agreement": {"margin": 4.0, "all methods": {"on_each_member's_sign": {"agree": 7, "disagree": 0}, "on_each_pair's_order": {"agree": 15, "disagree": 3, "too_close_to_tell": 3}}, "PBE0-D3(BJ) against ωB97M-V": {"on_each_member's_sign": {"agree": 7, "disagree": 0}, "on_each_pair's_order": {"agree": 19, "disagree": 0, "too_close_to_tell": 2}, "mean_difference": -2.23, "mean_absolute_difference_as_percent_of_the_mean_size": 7.1, "mean_absolute_difference_in_changes_between_members_as_percent_of_their_mean_size": 27.0}, "r²SCAN-D4 against ωB97M-V": {"on_each_member's_sign": {"agree": 7, "disagree": 0}, "on_each_pair's_order": {"agree": 16, "disagree": 2, "too_close_to_tell": 3}, "mean_difference": -8.97, "mean_absolute_difference_as_percent_of_the_mean_size": 15.4, "mean_absolute_difference_in_changes_between_members_as_percent_of_their_mean_size": 42.5}, "LC-ωPBE-D3(BJ) against ωB97M-V": {"on_each_member's_sign": {"agree": 7, "disagree": 0}, "on_each_pair's_order": {"agree": 19, "disagree": 1, "too_close_to_tell": 1}, "mean_difference": 19.0, "mean_absolute_difference_as_percent_of_the_mean_size": 32.5, "mean_absolute_difference_in_changes_between_members_as_percent_of_their_mean_size": 42.0}, "ωB97M-V in C-PCM against ωB97M-V": {"on_each_member's_sign": {"agree": 7, "disagree": 0}, "on_each_pair's_order": {"agree": 20, "disagree": 0, "too_close_to_tell": 1}, "mean_difference": -2.5, "mean_absolute_difference_as_percent_of_the_mean_size": 11.8, "mean_absolute_difference_in_changes_between_members_as_percent_of_their_mean_size": 37.3}}}, {"quantity": "the free energy of the whole reaction with the neutral reagent, between separate molecules with no explicit water at 25 °C, in kJ/mol", "methods_and_checks": ["Each cluster is a free molecule, whose name gives the bond that breaks after a dash, or as atoms 1 and 2 of its SMILES, and one step's rate isn't a film's etch rate. The functionals' values are def2-TZVPD single points by PySCF 2.15.1, in SMD water unless another continuum is named, on B3LYP-D4's structures, which a learned potential proposed, and with B3LYP-D4's vibrations. Any CCSD(T) is Psi4 1.11's DLPNO, with MP2's correction to the basis limit and ωB97M-V's solvation. The separate reactants are the cluster alone, and the etchant with its waters, each at 1 mol/L but for water, which is pure.", "Against eight measured equilibria, ωB97M-V's net reactions are 28 kJ/mol (109%) too favourable for the four in which HF replaces a borate's OH, and 6 (47%) off on average for the rest.", {"for": ["HF"], "about": "Against the NBS tables (Wagman et al., J. Phys. Chem. Ref. Data 11, Suppl. 2, 1982), ωB97M-V in SMD hydrates a lone HF 14 kJ/mol (43%) too weakly, and a water 4 kJ/mol (16%) too strongly, which by itself makes the side with HF too high."}], "members": [{"member": "water", "ωB97M-V": -127.6, "PBE0-D3(BJ)": -106.6, "r²SCAN-D4": -122.2, "LC-ωPBE-D3(BJ)": -113.1, "CCSD(T)": -122.5, "ωB97M-V in C-PCM": -131.7}, {"member": "HF", "ωB97M-V": -163.4, "PBE0-D3(BJ)": -140.1, "r²SCAN-D4": -158.7, "LC-ωPBE-D3(BJ)": -147.7, "CCSD(T)": -158.3, "ωB97M-V in C-PCM": -165.0}, {"member": "H₂O₂, as an oxidant", "ωB97M-V": -546.1, "PBE0-D3(BJ)": -519.1, "r²SCAN-D4": -534.9, "LC-ωPBE-D3(BJ)": -534.3, "CCSD(T)": -556.0, "ωB97M-V in C-PCM": -548.6}], "agreement": {"margin": 4.0, "all methods": {"on_each_member's_sign": {"agree": 3, "disagree": 0}, "on_each_pair's_order": {"agree": 3, "disagree": 0}}, "PBE0-D3(BJ) against ωB97M-V": {"on_each_member's_sign": {"agree": 3, "disagree": 0}, "on_each_pair's_order": {"agree": 3, "disagree": 0}, "mean_difference": 23.8, "mean_absolute_difference_as_percent_of_the_mean_size": 8.5, "mean_absolute_difference_in_changes_between_members_as_percent_of_their_mean_size": 1.4}, "r²SCAN-D4 against ωB97M-V": {"on_each_member's_sign": {"agree": 3, "disagree": 0}, "on_each_pair's_order": {"agree": 3, "disagree": 0}, "mean_difference": 7.1, "mean_absolute_difference_as_percent_of_the_mean_size": 2.5, "mean_absolute_difference_in_changes_between_members_as_percent_of_their_mean_size": 1.6}, "LC-ωPBE-D3(BJ) against ωB97M-V": {"on_each_member's_sign": {"agree": 3, "disagree": 0}, "on_each_pair's_order": {"agree": 3, "disagree": 0}, "mean_difference": 14.0, "mean_absolute_difference_as_percent_of_the_mean_size": 5.0, "mean_absolute_difference_in_changes_between_members_as_percent_of_their_mean_size": 0.9}, "CCSD(T) against ωB97M-V": {"on_each_member's_sign": {"agree": 3, "disagree": 0}, "on_each_pair's_order": {"agree": 3, "disagree": 0}, "mean_difference": 0.1, "mean_absolute_difference_as_percent_of_the_mean_size": 2.4, "mean_absolute_difference_in_changes_between_members_as_percent_of_their_mean_size": 3.6}, "ωB97M-V in C-PCM against ωB97M-V": {"on_each_member's_sign": {"agree": 3, "disagree": 0}, "on_each_pair's_order": {"agree": 3, "disagree": 0}, "mean_difference": -2.73, "mean_absolute_difference_as_percent_of_the_mean_size": 1.0, "mean_absolute_difference_in_changes_between_members_as_percent_of_their_mean_size": 0.6}}}]}